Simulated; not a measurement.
{"material": "amorphous Hf₀.₆Y₀.₄O₁.₈ on SiGe₃", "family": "amorphous insulators on silicon, germanium and other cubic channels", "design": {"channel": "SiGe3", "host": "Hf", "guest": "Y", "share": 0.4, "nitrogen": 0}, "what": "one periodic stack of amorphous Hf₀.₆Y₀.₄O₁.₈ and SiGe₃(001), with two interfaces", "formula": "Hf24Y16Ge64O88Si24", "method": "A stack is periodic, with two abrupt interfaces on SiGe₃(001), and has no native oxide, interlayer, hydrogen or fixed charge. The insulator has just enough extra anions to take the electrons of the faces' cut bonds. The channel is an unstrained, ordered cell of eight atoms, and not a random alloy. The insulator was melted and quenched between the faces by the learned potential PET-MAD, with every mass set to 25 u, under restraints that keep the channel whole, its back bonds free of anions, the anions apart and the film unpolarised. Then r²SCAN relaxed it for up to about eight steps at one k-point, with the channel's inner planes held, and lined up the two sides by the potentials at their atoms. The insulator's edges are medians over 6 cells of the glass alone, which PET-MAD quenched and r²SCAN relaxed. They are from PBE0 with 1/ε∞ of exact exchange, in one snapshot of PET-MAD's zero-point and 300 K vibrations. The channel's edges are HSE06's at r²SCAN's lattice, with the valence edge raised as spin–orbit coupling raises r²SCAN's. The code is our DFT code, but for the channel's lattice and spin–orbit shift and the glass's ε∞, which are VASP's.", "check_against_measurements": {"summary": "This method failed its check, against internal photoemission from one group on 12 channels and photoemission from seven groups on silicon. Between channels, a change in the insulator's conduction edge over the channel's valence edge was 0.68 eV off (root mean square), where 0.5 was allowed and predicting no change gives 0.70. A change of insulator was 0.69 eV off for electrons, against 0.64, and 0.87 for holes, against 0.92. Without silica, both were about twice as far off as predicting no change. Against internal photoemission, the conduction edges of insulators other than silica lay 0.5 eV too low on silicon, on average, and 0.5 eV too high on germanium. Barriers for holes were 0.7 eV too high on average, and Al₂O₃'s and HfO₂'s on silicon 0.9 to 2.3 eV too high. Nine of the alloy channels weren't compared, SiGe among them. The channel's gap, which the barrier for electrons subtracts, is unchecked, as are the density, the permittivity and the bonds.", "properties": {}}, "caveats": ["The potential feels no long-range field, and it sets where the ions near the interface end up, and so the interface's dipole. Melting eight pairs again in r²SCAN moved their mean barriers by up to 0.7 eV, and the standard errors leave that out.", "A stack has a gap if r²SCAN gives it over 0.3 eV at its one k-point. The others are averaged in, and the mean is unsound if they are the majority.", "By our own rule, a cell is partly crystallised if its cations' strongest Bragg peak is over half a perfect crystal's. Glassy ones have 0.15 to 0.4 of it, and some lie between.", "The hybrid's gaps of these glasses can miss those of real films by about 2 eV either way. Silica's is 9.9 eV against a measured 8.9 (Afanas'ev and Stesmans, 2000)."], "this_stack": {"electron_barrier_ev": 2.336, "hole_barrier_ev": 3.069, "r2scan_gap_at_one_k_point_ev": 1.251}, "mean_of_all_stacks": {"electron_barrier_ev": 2.504, "hole_barrier_ev": 2.902, "percent_with_a_gap": 90.0}, "partly_crystallised": false, "strongest_bragg_peak_of_the_cations": 0.283, "mean_atom_of_the_channel_faces": {"bonds_to_insulator_anions": 2.062, "bonds_to_insulator_cations": 0.0, "bonds_along_the_face": 0.0, "share_with_under_four_bonds": 0.0}, "largest_force_left_ev_angstrom": 0.065, "quench_ps": 14.1, "structure_from_learned_potential": {"lattice_angstrom": [[11.229, 0.0, 0.0], [0.0, 11.229, 0.0], [0.0, 0.0, 30.823]], "sites_fractional": [["Ge", 0.9949, 0.9809, 0.4564], ["Ge", 0.2573, 0.2899, 0.4528], ["Ge", 0.0071, 0.5051, 0.4541], ["Ge", 0.2266, 0.7127, 0.4586], ["Ge", 0.4965, 0.0241, 0.455], ["Ge", 0.7357, 0.2193, 0.4508], ["Ge", 0.4993, 0.4838, 0.4562], ["Ge", 0.764, 0.7893, 0.4552], ["Ge", 0.3626, 0.1344, 0.4093], ["Ge", 0.3776, 0.6199, 0.4114], ["Ge", 0.8803, 0.1126, 0.4073], ["Ge", 0.8637, 0.6256, 0.4134], ["Si", 0.1235, 0.3881, 0.4044], ["Si", 0.1328, 0.8687, 0.4126], ["Si", 0.6295, 0.3712, 0.4091], ["Si", 0.62, 0.8888, 0.4095], ["Si", 0.2467, 0.9975, 0.3664], ["Si", 0.2538, 0.5036, 0.3631], ["Si", 0.7471, 0.9984, 0.3633], ["Si", 0.7481, 0.4995, 0.3659], ["Ge", 0.0015, 0.2507, 0.3644], ["Ge", 0.999, 0.7492, 0.3672], ["Ge", 0.4997, 0.2514, 0.3645], ["Ge", 0.501, 0.7528, 0.3666], ["Ge", 0.1264, 0.1236, 0.3188], ["Ge", 0.3736, 0.3764, 0.3188], ["Ge", 0.1264, 0.6236, 0.3188], ["Ge", 0.3736, 0.8764, 0.3188], ["Ge", 0.6264, 0.1236, 0.3188], ["Ge", 0.8736, 0.3764, 0.3188], ["Ge", 0.6264, 0.6236, 0.3188], ["Ge", 0.8736, 0.8764, 0.3188], ["Ge", 0.0014, 0.9986, 0.2722], ["Ge", 0.2486, 0.2514, 0.2722], ["Ge", 0.0014, 0.4986, 0.2722], ["Ge", 0.2486, 0.7514, 0.2722], ["Ge", 0.5014, 0.9986, 0.2722], ["Ge", 0.7486, 0.2514, 0.2722], ["Ge", 0.5014, 0.4986, 0.2722], ["Ge", 0.7486, 0.7514, 0.2722], ["Ge", 0.3736, 0.1236, 0.2267], ["Ge", 0.3736, 0.6236, 0.2267], ["Ge", 0.8736, 0.1236, 0.2267], ["Ge", 0.8736, 0.6236, 0.2267], ["Si", 0.1264, 0.3764, 0.2267], ["Si", 0.1264, 0.8764, 0.2267], ["Si", 0.6264, 0.3764, 0.2267], ["Si", 0.6264, 0.8764, 0.2267], ["Si", 0.2486, 0.9986, 0.1822], ["Si", 0.2486, 0.4986, 0.1822], ["Si", 0.7486, 0.9986, 0.1822], ["Si", 0.7486, 0.4986, 0.1822], ["Ge", 0.0014, 0.2514, 0.1821], ["Ge", 0.0014, 0.7514, 0.1821], ["Ge", 0.5014, 0.2514, 0.1821], ["Ge", 0.5014, 0.7514, 0.1821], ["Ge", 0.1264, 0.1236, 0.1366], ["Ge", 0.3736, 0.3764, 0.1366], ["Ge", 0.1264, 0.6236, 0.1366], ["Ge", 0.3736, 0.8764, 0.1366], ["Ge", 0.6264, 0.1236, 0.1366], ["Ge", 0.8736, 0.3764, 0.1366], ["Ge", 0.6264, 0.6236, 0.1366], ["Ge", 0.8736, 0.8764, 0.1366], ["Ge", 0.9974, 0.0005, 0.094], ["Ge", 0.2486, 0.2538, 0.0913], ["Ge", 0.0016, 0.4999, 0.0864], ["Ge", 0.2574, 0.7427, 0.0885], ["Ge", 0.5036, 0.9956, 0.0879], ["Ge", 0.7449, 0.256, 0.0885], ["Ge", 0.5067, 0.4963, 0.0863], ["Ge", 0.7524, 0.7492, 0.0888], ["Ge", 0.3719, 0.127, 0.047], ["Ge", 0.3809, 0.6166, 0.037], ["Ge", 0.8669, 0.1171, 0.0486], ["Ge", 0.8687, 0.6211, 0.0391], ["Si", 0.1358, 0.3765, 0.0421], ["Si", 0.1282, 0.8807, 0.0535], ["Si", 0.6404, 0.384, 0.0371], ["Si", 0.6352, 0.875, 0.0414], ["Si", 0.2254, 0.0156, 0.0091], ["Si", 0.278, 0.4675, 0.9919], ["Si", 0.7746, 0.9833, 0.9982], ["Si", 0.751, 0.5149, 0.9802], ["Ge", 0.0183, 0.2188, 0.0081], ["Ge", 0.9909, 0.7871, 0.0051], ["Ge", 0.4856, 0.261, 0.0002], ["Ge", 0.5415, 0.7259, 0.9931], ["Y", 0.0962, 0.9944, 0.578], ["O", 0.2499, 0.5175, 0.694], ["Y", 0.1599, 0.9399, 0.9136], ["O", 0.2026, 0.4174, 0.8308], ["O", 0.6891, 0.1791, 0.615], ["O", 0.1083, 0.0232, 0.649], ["Y", 0.2428, 0.1669, 0.6529], ["Y", 0.5344, 0.6436, 0.794], ["O", 0.9674, 0.7418, 0.7264], ["O", 0.9526, 0.2859, 0.7994], ["O", 0.1162, 0.0999, 0.9906], ["O", 0.4331, 0.1083, 0.6302], ["O", 0.5818, 0.1957, 0.6916], ["O", 0.9624, 0.1543, 0.5853], ["O", 0.4539, 0.7262, 0.7389], ["Hf", 0.4791, 0.2876, 0.8204], ["O", 0.7922, 0.094, 0.8188], ["O", 0.4929, 0.4105, 0.6758], ["Y", 0.61, 0.382, 0.7317], ["O", 0.2181, 0.516, 0.9472], ["O", 0.0604, 0.778, 0.9517], ["Hf", 0.4053, 0.1262, 0.9027], ["O", 0.4642, 0.4458, 0.7812], ["O", 0.5147, 0.1192, 0.8497], ["O", 0.7038, 0.4212, 0.9385], ["O", 0.0765, 0.4991, 0.7651], ["O", 0.4449, 0.5919, 0.8738], ["Hf", 0.3618, 0.5147, 0.6436], ["Y", 0.9729, 0.3415, 0.7231], ["Y", 0.6417, 0.1984, 0.5465], ["O", 0.3183, 0.0534, 0.7062], ["Hf", 0.0382, 0.9193, 0.6943], ["O", 0.7987, 0.4116, 0.7553], ["O", 0.6029, 0.3892, 0.8541], ["Y", 0.0563, 0.5996, 0.929], ["Hf", 0.8199, 0.821, 0.6398], ["O", 0.2784, 0.7284, 0.5114], ["O", 0.4052, 0.9866, 0.4989], ["Y", 0.3339, 0.3532, 0.549], ["O", 0.377, 0.3861, 0.4748], ["O", 0.2504, 0.74, 0.8877], ["O", 0.039, 0.3703, 0.8871], ["O", 0.0768, 0.6036, 0.8579], ["Hf", 0.8059, 0.7613, 0.8288], ["Y", 0.9797, 0.044, 0.8098], ["O", 0.8384, 0.4337, 0.8541], ["O", 0.278, 0.638, 0.7981], ["O", 0.7268, 0.7166, 0.5954], ["O", 0.8063, 0.9428, 0.5902], ["O", 0.7553, 0.7053, 0.6843], ["O", 0.9444, 0.2576, 0.96], ["O", 0.6468, 0.6151, 0.9659], ["O", 0.3849, 0.5382, 0.5736], ["O", 0.3463, 0.2423, 0.7798], ["Hf", 0.6606, 0.856, 0.5606], ["O", 0.799, 0.2362, 0.5035], ["O", 0.6882, 0.6383, 0.8562], ["O", 0.7385, 0.04, 0.9521], ["O", 0.1823, 0.8009, 0.7153], ["Y", 0.9938, 0.2408, 0.5224], ["O", 0.8957, 0.2342, 0.6753], ["O", 0.3821, 0.3733, 0.9792], ["Hf", 0.8706, 0.3547, 0.9153], ["O", 0.6257, 0.2471, 0.7846], ["Y", 0.586, 0.5717, 0.5719], ["Y", 0.0817, 0.7201, 0.7833], ["O", 0.5072, 0.626, 0.6435], ["O", 0.5862, 0.3758, 0.5857], ["O", 0.1455, 0.1477, 0.8217], ["Hf", 0.2656, 0.5786, 0.8552], ["O", 0.2745, 0.9, 0.5774], ["O", 0.6144, 0.1267, 0.4736], ["O", 0.9412, 0.5191, 0.6907], ["O", 0.5001, 0.8168, 0.831], ["O", 0.8875, 0.5192, 0.9526], ["O", 0.9787, 0.0229, 0.8856], ["O", 0.5018, 0.1747, 0.9525], ["O", 0.2761, 0.9532, 0.7833], ["O", 0.3352, 0.3376, 0.6225], ["O", 0.9683, 0.4199, 0.4983], ["O", 0.5685, 0.5238, 0.5038], ["O", 0.8834, 0.8805, 0.4748], ["Hf", 0.5708, 0.7337, 0.6875], ["O", 0.5193, 0.9721, 0.7442], ["Hf", 0.3461, 0.8701, 0.7321], ["O", 0.4303, 0.8621, 0.673], ["O", 0.1096, 0.6144, 0.4728], ["Hf", 0.2308, 0.1151, 0.7607], ["Hf", 0.9982, 0.4626, 0.8233], ["O", 0.0422, 0.0499, 0.5051], ["Hf", 0.3293, 0.7283, 0.5716], ["O", 0.5733, 0.012, 0.5616], ["Hf", 0.8475, 0.1183, 0.6334], ["Hf", 0.8071, 0.0451, 0.8921], ["Hf", 0.5252, 0.2729, 0.6352], ["Hf", 0.3916, 0.04, 0.5622], ["O", 0.8738, 0.9737, 0.6756], ["O", 0.7855, 0.224, 0.884], ["O", 0.6428, 0.5835, 0.7361], ["O", 0.061, 0.0319, 0.7452], ["Y", 0.2663, 0.4252, 0.7565], ["O", 0.5054, 0.7835, 0.942], ["O", 0.7047, 0.7943, 0.7814], ["O", 0.8768, 0.886, 0.9865], ["O", 0.2312, 0.1316, 0.5794], ["O", 0.222, 0.1381, 0.9108], ["O", 0.7373, 0.9012, 0.8641], ["Y", 0.0979, 0.6428, 0.6752], ["Hf", 0.178, 0.2625, 0.8678], ["Hf", 0.832, 0.6036, 0.7322], ["O", 0.1889, 0.2789, 0.5047], ["O", 0.4485, 0.2074, 0.5456], ["Hf", 0.6093, 0.5242, 0.8927], ["O", 0.2399, 0.6521, 0.623], ["O", 0.0002, 0.7948, 0.6409], ["Y", 0.605, 0.9746, 0.807], ["O", 0.6875, 0.7797, 0.5044], ["O", 0.899, 0.619, 0.7982], ["O", 0.5019, 0.7644, 0.5676], ["O", 0.3533, 0.9589, 0.8884], ["O", 0.3609, 0.2862, 0.8733], ["Hf", 0.4204, 0.7985, 0.8872], ["O", 0.2747, 0.9402, 0.9691], ["Hf", 0.526, 0.0203, 0.6816], ["O", 0.6473, 0.8974, 0.6612], ["O", 0.1691, 0.2626, 0.7194], ["O", 0.9676, 0.8473, 0.8176], ["Hf", 0.7766, 0.285, 0.8182]]}, "structure_after_r2scan": {"lattice_angstrom": [[11.229, 0.0, 0.0], [0.0, 11.229, 0.0], [0.0, 0.0, 30.823]], "sites_fractional": [["Ge", 0.9919, 0.9782, 0.455], ["Ge", 0.2593, 0.2877, 0.4513], ["Ge", 0.0101, 0.5076, 0.4544], ["Ge", 0.2259, 0.714, 0.4577], ["Ge", 0.4978, 0.0275, 0.4547], ["Ge", 0.733, 0.2212, 0.4496], ["Ge", 0.4969, 0.4788, 0.4569], ["Ge", 0.7644, 0.7865, 0.4536], ["Ge", 0.3633, 0.1326, 0.4085], ["Ge", 0.3769, 0.618, 0.4123], ["Ge", 0.8789, 0.1142, 0.4073], ["Ge", 0.8641, 0.6232, 0.4135], ["Si", 0.1252, 0.39, 0.4047], ["Si", 0.1326, 0.8693, 0.4123], ["Si", 0.6276, 0.3726, 0.4089], ["Si", 0.6207, 0.8883, 0.41], ["Si", 0.2464, 0.9969, 0.3654], ["Si", 0.2546, 0.5039, 0.3626], ["Si", 0.7469, 0.9985, 0.3629], ["Si", 0.7481, 0.4994, 0.3652], ["Ge", 0.0025, 0.2521, 0.3643], ["Ge", 0.9992, 0.7484, 0.3669], ["Ge", 0.4999, 0.2513, 0.3639], ["Ge", 0.5006, 0.7522, 0.3665], ["Ge", 0.1264, 0.1236, 0.3188], ["Ge", 0.3736, 0.3764, 0.3188], ["Ge", 0.1264, 0.6236, 0.3188], ["Ge", 0.3736, 0.8764, 0.3188], ["Ge", 0.6264, 0.1236, 0.3188], ["Ge", 0.8736, 0.3764, 0.3188], ["Ge", 0.6264, 0.6236, 0.3188], ["Ge", 0.8736, 0.8764, 0.3188], ["Ge", 0.0014, 0.9986, 0.2722], ["Ge", 0.2486, 0.2514, 0.2722], ["Ge", 0.0014, 0.4986, 0.2722], ["Ge", 0.2486, 0.7514, 0.2722], ["Ge", 0.5014, 0.9986, 0.2722], ["Ge", 0.7486, 0.2514, 0.2722], ["Ge", 0.5014, 0.4986, 0.2722], ["Ge", 0.7486, 0.7514, 0.2722], ["Ge", 0.3736, 0.1236, 0.2267], ["Ge", 0.3736, 0.6236, 0.2267], ["Ge", 0.8736, 0.1236, 0.2267], ["Ge", 0.8736, 0.6236, 0.2267], ["Si", 0.1264, 0.3764, 0.2267], ["Si", 0.1264, 0.8764, 0.2267], ["Si", 0.6264, 0.3764, 0.2267], ["Si", 0.6264, 0.8764, 0.2267], ["Si", 0.2486, 0.9986, 0.1822], ["Si", 0.2486, 0.4986, 0.1822], ["Si", 0.7486, 0.9986, 0.1822], ["Si", 0.7486, 0.4986, 0.1822], ["Ge", 0.0014, 0.2514, 0.1821], ["Ge", 0.0014, 0.7514, 0.1821], ["Ge", 0.5014, 0.2514, 0.1821], ["Ge", 0.5014, 0.7514, 0.1821], ["Ge", 0.1264, 0.1236, 0.1366], ["Ge", 0.3736, 0.3764, 0.1366], ["Ge", 0.1264, 0.6236, 0.1366], ["Ge", 0.3736, 0.8764, 0.1366], ["Ge", 0.6264, 0.1236, 0.1366], ["Ge", 0.8736, 0.3764, 0.1366], ["Ge", 0.6264, 0.6236, 0.1366], ["Ge", 0.8736, 0.8764, 0.1366], ["Ge", 0.9969, 0.0001, 0.0945], ["Ge", 0.2499, 0.2519, 0.0918], ["Ge", 0.0008, 0.5002, 0.0874], ["Ge", 0.2572, 0.7433, 0.0892], ["Ge", 0.5023, 0.9957, 0.0886], ["Ge", 0.7442, 0.2556, 0.0891], ["Ge", 0.5062, 0.4961, 0.0863], ["Ge", 0.7527, 0.7487, 0.0888], ["Ge", 0.371, 0.1245, 0.0465], ["Ge", 0.3786, 0.6173, 0.0371], ["Ge", 0.8664, 0.1175, 0.049], ["Ge", 0.8706, 0.6204, 0.0387], ["Si", 0.1345, 0.376, 0.0441], ["Si", 0.1285, 0.8809, 0.054], ["Si", 0.6386, 0.3816, 0.0367], ["Si", 0.6325, 0.8745, 0.042], ["Si", 0.2216, 0.016, 0.0092], ["Si", 0.2731, 0.4673, 0.9942], ["Si", 0.774, 0.9806, 0.0], ["Si", 0.7487, 0.5146, 0.9809], ["Ge", 0.0181, 0.2213, 0.01], ["Ge", 0.9922, 0.7871, 0.0061], ["Ge", 0.4815, 0.2614, 0.0004], ["Ge", 0.5395, 0.7254, 0.994], ["Y", 0.1013, 0.9952, 0.5745], ["O", 0.2505, 0.5134, 0.6935], ["Y", 0.1583, 0.9342, 0.9129], ["O", 0.1974, 0.4108, 0.8302], ["O", 0.6899, 0.1647, 0.6159], ["O", 0.1036, 0.0215, 0.6462], ["Y", 0.2421, 0.1618, 0.6532], ["Y", 0.5276, 0.6371, 0.7938], ["O", 0.9654, 0.7329, 0.7254], ["O", 0.9361, 0.2825, 0.7979], ["O", 0.1157, 0.1043, 0.9913], ["O", 0.4314, 0.0968, 0.6315], ["O", 0.5774, 0.1927, 0.6906], ["O", 0.9603, 0.1494, 0.5818], ["O", 0.4501, 0.7249, 0.7395], ["Hf", 0.4748, 0.2809, 0.8191], ["O", 0.7852, 0.084, 0.822], ["O", 0.4951, 0.4062, 0.6729], ["Y", 0.608, 0.3789, 0.7299], ["O", 0.208, 0.515, 0.9504], ["O", 0.0569, 0.7797, 0.9519], ["Hf", 0.4023, 0.1216, 0.9022], ["O", 0.46, 0.4393, 0.7811], ["O", 0.5136, 0.114, 0.8496], ["O", 0.6996, 0.4201, 0.9396], ["O", 0.0711, 0.4909, 0.7646], ["O", 0.4388, 0.5844, 0.8741], ["Hf", 0.3618, 0.5092, 0.6428], ["Y", 0.9696, 0.3373, 0.72], ["Y", 0.6508, 0.1952, 0.5473], ["O", 0.3083, 0.0459, 0.7061], ["Hf", 0.0394, 0.9149, 0.692], ["O", 0.7973, 0.4146, 0.7452], ["O", 0.5978, 0.3784, 0.8557], ["Y", 0.0522, 0.6032, 0.9284], ["Hf", 0.8192, 0.8127, 0.6392], ["O", 0.2826, 0.7293, 0.5103], ["O", 0.4051, 0.0004, 0.4996], ["Y", 0.3251, 0.3399, 0.55], ["O", 0.3794, 0.3764, 0.4765], ["O", 0.2433, 0.7328, 0.8875], ["O", 0.0334, 0.3599, 0.886], ["O", 0.0712, 0.5954, 0.8572], ["Hf", 0.8016, 0.752, 0.8287], ["Y", 0.9725, 0.0336, 0.8092], ["O", 0.8316, 0.4267, 0.8547], ["O", 0.2732, 0.6304, 0.7976], ["O", 0.7272, 0.7101, 0.5939], ["O", 0.8058, 0.9355, 0.5898], ["O", 0.7531, 0.6911, 0.6813], ["O", 0.9414, 0.2622, 0.9627], ["O", 0.6444, 0.616, 0.9673], ["O", 0.3862, 0.528, 0.5734], ["O", 0.3403, 0.2349, 0.7797], ["Hf", 0.6621, 0.8484, 0.5589], ["O", 0.7993, 0.2395, 0.5018], ["O", 0.6819, 0.6291, 0.8553], ["O", 0.737, 0.0346, 0.9535], ["O", 0.1797, 0.7965, 0.7145], ["Y", 0.9923, 0.2379, 0.5194], ["O", 0.9014, 0.2234, 0.6726], ["O", 0.3773, 0.3742, 0.9802], ["Hf", 0.8679, 0.3523, 0.9165], ["O", 0.6258, 0.2467, 0.7843], ["Y", 0.5902, 0.563, 0.5719], ["Y", 0.0768, 0.7113, 0.7821], ["O", 0.5042, 0.6237, 0.6436], ["O", 0.6078, 0.3727, 0.5886], ["O", 0.134, 0.1434, 0.8206], ["Hf", 0.2595, 0.5712, 0.8545], ["O", 0.2793, 0.8973, 0.5774], ["O", 0.6108, 0.1337, 0.4738], ["O", 0.9471, 0.5142, 0.6869], ["O", 0.4953, 0.8089, 0.832], ["O", 0.8831, 0.5207, 0.9515], ["O", 0.9751, 0.0147, 0.8857], ["O", 0.495, 0.1765, 0.9519], ["O", 0.2712, 0.9487, 0.7835], ["O", 0.3306, 0.3319, 0.6234], ["O", 0.9751, 0.4212, 0.499], ["O", 0.5696, 0.5169, 0.504], ["O", 0.8827, 0.8768, 0.4742], ["Hf", 0.5699, 0.727, 0.6884], ["O", 0.516, 0.9714, 0.7445], ["Hf", 0.3427, 0.8677, 0.7317], ["O", 0.4317, 0.8596, 0.6735], ["O", 0.1045, 0.6233, 0.4735], ["Hf", 0.223, 0.1093, 0.7603], ["Hf", 0.991, 0.4547, 0.8225], ["O", 0.0416, 0.0447, 0.504], ["Hf", 0.3314, 0.7232, 0.5707], ["O", 0.5777, 0.0066, 0.5599], ["Hf", 0.8512, 0.1069, 0.6313], ["Hf", 0.8044, 0.0351, 0.8933], ["Hf", 0.5256, 0.2665, 0.6327], ["Hf", 0.3975, 0.0358, 0.564], ["O", 0.8736, 0.965, 0.675], ["O", 0.7839, 0.2164, 0.8872], ["O", 0.6364, 0.5835, 0.7363], ["O", 0.0548, 0.0245, 0.7445], ["Y", 0.2614, 0.4189, 0.7558], ["O", 0.4996, 0.7796, 0.9426], ["O", 0.7013, 0.7937, 0.7822], ["O", 0.8759, 0.8835, 0.9887], ["O", 0.2356, 0.1328, 0.5776], ["O", 0.2188, 0.1311, 0.9094], ["O", 0.7369, 0.8889, 0.8661], ["Y", 0.0989, 0.6377, 0.6734], ["Hf", 0.1733, 0.2554, 0.867], ["Hf", 0.832, 0.5944, 0.7289], ["O", 0.1886, 0.2684, 0.5025], ["O", 0.4599, 0.2115, 0.5568], ["Hf", 0.6039, 0.5165, 0.8927], ["O", 0.2402, 0.6469, 0.6214], ["O", 0.9999, 0.7886, 0.6404], ["Y", 0.5997, 0.964, 0.8079], ["O", 0.6885, 0.7724, 0.503], ["O", 0.8925, 0.6099, 0.7971], ["O", 0.503, 0.7596, 0.567], ["O", 0.3531, 0.9521, 0.8891], ["O", 0.3565, 0.279, 0.8718], ["Hf", 0.4144, 0.7896, 0.8878], ["O", 0.2688, 0.94, 0.9691], ["Hf", 0.5307, 0.0143, 0.6816], ["O", 0.6505, 0.889, 0.663], ["O", 0.1667, 0.2569, 0.7185], ["O", 0.9636, 0.8382, 0.8173], ["Hf", 0.7681, 0.2725, 0.8229]]}, "definitions": "The barrier for holes is the channel's valence edge less the insulator's, and that for electrons is the insulator's conduction edge less the channel's. By our own rule, the glass's valence edge passes over one filled level for every 20 anions, which in oxides usually puts it 0.2 to 0.7 eV under the highest, and with nitrogen can put it further. Its conduction edge passes over up to as many empty levels that are spread over fewer than ten atoms.", "run_times": ["r²SCAN and HSE06 on the channel's crystal in our DFT code (8 atoms): 227 s on 16 vCPUs (AMD EPYC).", "melt, quench and vibrations of the glass with PET-MAD, 6 runs (98 atoms): 840 to 2,574 s each on 4 vCPUs (AMD EPYC, Intel Xeon).", "r²SCAN relaxation of the glass in our DFT code, 6 runs (98 atoms): 110 to 1,325 s each on 16 vCPUs (AMD EPYC, Intel Xeon).", "levels of the glass in our DFT code, once with HSE06 and twice with dielectric-dependent PBE0, 6 runs (98 atoms): 412 to 1,794 s each on 16 vCPUs (AMD EPYC, Intel Xeon).", "melt and quench of the insulator on the channel with PET-MAD, 10 runs (216 atoms): 558 to 993 s each on 16 vCPUs (AMD EPYC, Intel Xeon).", "r²SCAN relaxation of the stack in our DFT code, 10 runs (216 atoms): 238 to 813 s each on 16 vCPUs (AMD EPYC, Intel Xeon)."]}